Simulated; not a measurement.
{"formula": "Sr3Zn11", "space_group": "Immm", "property": "electric field gradients and quadrupole couplings", "method": {"name": "r²SCAN", "program": "dft", "known_error": "In our tests on 74 crystals, 83 quadrupole couplings of various elements lay typically 10% from the measured ones, and within 25% four times in five, though small ones can be far off."}, "notes": ["The gradients are for atoms at rest. Vzz is the tensor's principal value of largest size. A coupling is the size of eQVzz/h, for the isotope's tabulated quadrupole moment Q (Stone, IAEA, INDC(NDS)-0833, 2021). A site's number counts its element's sites in the structure's order."], "caution": "Some of these results are doubtful; see the notes after them.", "values": {"sites": {"Sr1": {"Vzz_1e21_V_per_m2": -2.72, "asymmetry": 0.73, "isotope": "87Sr", "quadrupole_coupling_size_MHz": 20.1, "highest_NQR_line_MHz": 3.2}, "Sr2": {"Vzz_1e21_V_per_m2": -2.33, "asymmetry": 0.51, "isotope": "87Sr", "quadrupole_coupling_size_MHz": 17.2, "highest_NQR_line_MHz": 2.8}, "Zn1": {"Vzz_1e21_V_per_m2": -3.39, "asymmetry": 0.21, "Vzz_axis": "along c", "isotope": "67Zn", "quadrupole_coupling_size_MHz": 9.99, "highest_NQR_line_MHz": 2.97}, "Zn2": {"Vzz_1e21_V_per_m2": 3.39, "asymmetry": 0.61, "Vzz_axis": "along b", "isotope": "67Zn", "quadrupole_coupling_size_MHz": 10.0, "highest_NQR_line_MHz": 2.83}, "Zn3": {"Vzz_1e21_V_per_m2": 4.96, "asymmetry": 0.19, "Vzz_axis": "at 78° to its shortest bond (to Zn)", "isotope": "67Zn", "quadrupole_coupling_size_MHz": 14.6, "highest_NQR_line_MHz": 4.36}, "Zn4": {"Vzz_1e21_V_per_m2": 3.68, "asymmetry": 0.89, "Vzz_axis": "at 86° to its shortest bond (to Zn)", "isotope": "67Zn", "quadrupole_coupling_size_MHz": 10.9, "highest_NQR_line_MHz": 2.93}}}, "structure": {"cell": {"a": 4.445, "b": 9.289, "c": 13.396}, "sites": [["Sr", "2a", 0, 0, 0], ["Sr", "4i", 0, 0, 0.2972], ["Zn", "2d", 0.5, 0, 0.5], ["Zn", "4h", 0, 0.1924, 0.5], ["Zn", "8l", 0, 0.2868, 0.1271], ["Zn", "8l", 0, 0.352, 0.3377]], "relaxed_in": "r²SCAN", "starting_structure": "a calculated one from the Alexandria database"}, "ground_state": {"method": "r²SCAN", "program": "dft", "energy_above_hull_meV_per_atom": 42, "magnetic_order": "none"}, "notes_on_the_results": {"notes": ["At Sr1 and Sr2, a coarser mesh of k-points may change the gradient by up to a quarter, or by 0.04 × 10²¹ V/m² where it is small.", "Where the asymmetry is near 1, Vzz's sign and axis say little."]}, "run_times": {"this_property": ["r²SCAN single point with electric field gradients, 2 runs (14 atoms): 13 s (324 k-points) and 24 s (675 k-points) on 16 vCPUs (AMD EPYC)."]}}